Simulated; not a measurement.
{"formula": "Hg2CdS3", "space_group": "Cc", "property": "point defect", "of": {"defect": "Hg vacancy", "site": ["Hg", "4a", 0, 0.2507, 0.5]}, "method": {"name": "HSE06 supercell at one k-point, with the atoms held where r²SCAN+rVV10 left them after a search in PBEsol, and corrected for its size", "program": "VASP 6.6.1, with our DFT code for the band gap and the permittivities, and pydefect 0.10.1 for the correction", "known_error": "This sort of defect wasn't checked systematically, but donors' levels deeper than 0.1 eV were 0.3 eV from measured ones on average, and anion vacancies' 0.5 eV."}, "notes": ["Only the nearest neighbours are listed, so longer bonds may be left out."], "caution": "Some of these results are doubtful; see the notes after them.", "values": {"host_band_gap_eV": 0.95, "stable_charges": [4, 2, 0, -2], "further_charges_may_be_stable": true, "transition_levels": [{"charges": "+4/+2", "above_valence_band_eV": 0.38, "below_conduction_band_eV": 0.57}, {"charges": "+2/0", "above_valence_band_eV": 0.51, "below_conduction_band_eV": 0.44}, {"charges": "0/-2", "above_valence_band_eV": 0.77, "below_conduction_band_eV": 0.19}]}, "structure": {"cell": {"a": 7.2, "b": 12.468, "c": 7.207, "beta": 109.52}, "sites": [["Hg", "4a", 0.0004, 0.0831, -0.0008], ["Hg", "4a", 0, 0.2507, 0.5], ["Cd", "4a", 0.4993, 0.0834, 0.4988], ["S", "4a", 0.3727, 0.4163, 0.1234], ["S", "4a", 0.3766, 0.0818, 0.1264], ["S", "4a", 0.3762, 0.249, 0.624]], "relaxed_in": "r²SCAN+rVV10", "starting_structure": "a calculated one from the Alexandria database"}, "ground_state": {"method": "r²SCAN+rVV10", "program": "our DFT code", "energy_above_hull_meV_per_atom": 32, "magnetic_order": "none"}, "notes_on_the_results": {"notes": ["Charges from +4 to −2 were calculated, in a supercell of 48 atoms whose images lie 11.0 Å apart. There, at one mean-value k-point, away from Γ, VASP relaxed 39 defect structures with PBEsol, and then, with r²SCAN+rVV10, the best at each charge that the defect held. A relaxation stops, often at its first step in the second functional, once it is predicted to gain under 4 meV more in the first or 8 meV in the second, and that gain is counted. One that runs out of steps may have up to 50 meV left. The size correction (after Kumagai and Oba) uses a static permittivity taken as 15.5 to 16.5 by axis. In our DFT code's perturbation theory with r²SCAN a polar vibration is too near zero in frequency to fix the permittivity, and that vibration is taken as real and very soft. That functional gives this crystal a direct gap of only 0.37 eV, so the permittivity is a rough one, from a coarse k-mesh that avoids the points of high symmetry. Of two sites it is on the one that is lowest at a charge of −2, by 0.00 eV in PBEsol. Its other charges were started only there, and on another site its levels may differ.", "VASP then ran HSE06 on six of the defect's structures and on the perfect cell, with the atoms held. Those are the states that were stable in r²SCAN or might become so, and the hybrid hasn't tested any other charge. The valence-band top is the perfect cell's highest level, moved by r²SCAN's step from its k-point to the true top, and the gap of 1.0 eV is HSE06's by our DFT code. These values leave out spin–orbit coupling, which narrows the ground state's gap by 0.05 eV.", "A hybrid can put a charge's structures and spins in another order than r²SCAN+rVV10 does, and tends to favour bonds between anions. So any other one that r²SCAN+rVV10 had relaxed was to be repeated too, if by r²SCAN+rVV10's differences of energy it would come within 0.2 eV of being stable in HSE06, or within 0.8 eV where it has more such bonds than r²SCAN+rVV10's choice. That added one run, at a charge of +2, but that changes none of the stable states.", "As the Fermi level rises through the gap, the defect's charge goes from +4 to +2, then 0, then −2. (+4/+2) lies 0.38 eV above the valence-band top and 0.57 eV below the conduction-band bottom. It takes more than one electron at once (negative U), and there the charge +3 lies 0.32 eV higher. (+2/0) lies 0.51 eV above the valence-band top and 0.44 eV below the conduction-band bottom. It takes more than one electron at once (negative U), and there the charge +1 lies 0.28 eV higher. (0/−2) lies 0.77 eV above the valence-band top and 0.19 eV below the conduction-band bottom. It takes more than one electron at once, and there the charge −1 lies at most 0.19 eV higher (which is what a free electron adds to the charge of 0), so the size of any negative U isn't known.", "Counting from the valence-band top, the study from r²SCAN+rVV10's energies, in the same gap, has (+4/+2) at 0.17 eV; (+2/0) at 0.35 eV; (0/−2) at 0.63 eV.", "At a charge of −2, its 4 nearest S (at first 2.55 Å away) move about 0.3 Å inwards. At a charge of 0, one S atom nearby moves 1.1 Å towards the site, and then has 1 S at 2.10 Å, while one other S atom moves 1.0 Å towards the site. At a charge of +2, one S atom nearby moves 2.3 Å, into the empty site, and then has 2 S at 2.09 Å. At a charge of +4, one S atom nearby moves 2.2 Å, into the empty site, and then has 2 S at 1.98 to 2.12 Å, while one other S atom moves 2.2 Å towards the site, and 4 atoms have between them formed 3 S–S bonds of 1.98 to 2.12 Å.", "At a charge of 0 or above, the vacancy's holes can bond the anions around it in many ways. So further starting structures brought those anions together, or moved one towards the empty site. The most promising new structures, if any, were also relaxed in r²SCAN+rVV10, and count where it finds them clearly lower. A still lower one isn't ruled out. That near the conduction-band bottom, and at so high a charge, (0/−2) may not lie in the gap at all, given the error of the correction for the cell's size.", "The remaining notes are on the crystal's structure and ground state.", "In r²SCAN+rVV10, a gap as narrow as this crystal's is often half the real one, or less."]}, "run_times": {"this_property": ["Our DFT code, r²SCAN single point, 2 runs (12 atoms): 30 s (32 k-points) and 79 s (135 k-points) on 4 vCPUs (Intel Xeon).", "Our DFT code, r²SCAN single point with band energies (12 atoms, 84 k-points, bands at 150 k-points): 23 s on 16 vCPUs (AMD EPYC).", "Our DFT code, r²SCAN single point with band energies, 2 runs (12 atoms): 19 s (4×4×4 k-mesh, bands at 4 k-points) and 57 s (84 k-points, bands at 5 k-points) on 4 vCPUs.", "Our DFT code, HSE06 single point (12 atoms, 63 k-points): 3.0 min on 16 vCPUs (AMD EPYC).", "Our DFT code, r²SCAN DFPT permittivity and Born charges with their ground state (12 atoms, 3×3×3 k-mesh): 2.7 min on 16 vCPUs (AMD EPYC).", "Our DFT code, r²SCAN DFPT Γ-point phonons with their ground state (12 atoms, 3×3×3 k-mesh): 19 min on 16 vCPUs (AMD EPYC).", "pydefect, finite-size charge corrections, 38 runs: 2 to 3 s each on 4 vCPUs, summing to 89 s.", "Its runs, timed or not, include those on the perfect crystal, and the semilocal search for the defect's structures."]}}